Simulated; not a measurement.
{"formula": "C5H7I3N2", "space_group": "P-1", "property": "orbital make-up of the electronic states", "method": {"name": "r²SCAN+rVV10, with Löwdin's projections of the states", "program": "our DFT code", "known_error": "In our tests on 61 crystals, our DFT code and VASP agreed within 0.05 eV on a centre and 1 point on a share nine times in ten, but another choice of orbitals often changes a share by 10 to 60% of itself, and typically moves a centre by 0.1 eV, or by 0.3 for an early metal's d and 0.7 for a metal's p."}, "notes": ["Our DFT code projects the states on free atoms' orbitals, made orthogonal by Löwdin's method, and our own script averages over energy, so counts and shares are approximate.", "A shell's centre is the mean energy of the middle 80% of its filled states, over all its element's atoms, and its marks are the means around their 10% and 90% points. Its count includes its share of the bonds, so a formally empty shell has one too.", "Energies are from the valence-band top, and states are counted down to −12 eV. A shell may have gaps between its marks, so its centre is a mean and needn't be a level. Weight in a distant band can pull a mark far out, and the centre too.", "The shares of the highest filled and the lowest empty state are means over any states that are degenerate with them. Those within 0.3 eV can differ, since a flatter band nearby can outweigh that state.", "The rest of the states lies in shells that aren't named, such as most elements' outer s, or in no orbital, as between the atoms.", "These states are calculated without spin–orbit coupling, which would split I 5p.", "The remaining notes are on the crystal's structure and ground state.", "With spin–orbit coupling a gap in r²SCAN+rVV10 is usually too narrow, so it needn't be nearer the real one than the gap without."], "caution": "Some of these results are doubtful; see the notes after them.", "values": {"filled_shells": {"C 2p": {"electrons_per_atom": 2.6, "centre_eV": -5.51, "lower_mark_eV": -9.5, "upper_mark_eV": -1.9}, "H 1s": {"electrons_per_atom": 0.6, "centre_eV": -6.94, "lower_mark_eV": -10.3, "upper_mark_eV": -4.3}, "N 2p": {"electrons_per_atom": 3.6, "centre_eV": -6.53, "lower_mark_eV": -10.5, "upper_mark_eV": -1.5}, "I 5p": {"electrons_per_atom": 5.2, "centre_eV": -1.41, "lower_mark_eV": -3.5, "upper_mark_eV": -0.3}}, "shares_within_0.3_eV_of_the_valence_band_top_percent": {"I 5p": 94, "C 2p": 3, "N 2p": 2, "the rest": 1}, "shares_within_0.3_eV_of_the_conduction_band_bottom_percent": {"I 5p": 92, "C 2p": 1, "H 1s": 1, "N 2p": 1, "the rest": 6}, "shares_of_the_highest_filled_state_percent": {"I 5p": 96, "C 2p": 3, "N 2p": 1, "the rest": 1}, "shares_of_the_lowest_empty_state_percent": {"I 5p": 90, "C 2p": 2, "H 1s": 1, "N 2p": 1, "the rest": 6}}, "structure": {"cell": {"a": 8.074, "b": 8.908, "c": 9.164, "alpha": 118.05, "beta": 91.47, "gamma": 109.59}, "sites": [["C", "2i", 0.0356, 0.1025, 0.3234], ["C", "2i", 0.0488, 0.815, 0.0272], ["C", "2i", 0.1016, 0.0758, 0.7477], ["C", "2i", 0.1751, 0.1315, 0.2444], ["C", "2i", 0.1844, 0.9856, 0.0945], ["H", "2i", 0.0278, 0.2135, 0.4399], ["H", "2i", 0.0414, 0.6936, 0.9118], ["H", "2i", 0.1876, 0.3417, 0.9477], ["H", "2i", 0.2796, 0.2693, 0.2993], ["H", "2i", 0.2552, 0.0145, 0.5732], ["H", "2i", 0.2952, 1.0059, 0.0326], ["H", "2i", 0.3372, 0.246, 0.7324], ["N", "2i", 0.0901, 0.2115, 0.8954], ["N", "2i", 0.2399, 0.1169, 0.6778], ["I", "2i", 0.2481, 0.6966, 0.3137], ["I", "2i", 0.3141, 0.6576, 0.6071], ["I", "2i", 0.4103, 0.6265, 0.9021]], "relaxed_in": "r²SCAN+rVV10", "starting_structure": "a measured one from the Crystallography Open Database"}, "ground_state": {"method": "r²SCAN+rVV10", "program": "our DFT code", "energy_above_hull_meV_per_atom": 168, "magnetic_order": "none"}, "notes_on_the_results": {"notes": ["What a shell has below the lowest energy that is counted, as in the 2s bands of N, O and F, is left out, so its count can be short. That limit may run through a band here, so the marks and centres of H 1s and N 2p may depend on it.", "The remaining notes are on the crystal's structure and ground state.", "In our tests on crystals of molecules, so narrow a gap in r²SCAN+rVV10 was typically 25 to 40% narrower than HSE06's, which may itself be too narrow."]}, "run_times": {"this_property": ["Our DFT code, r²SCAN+rVV10 single point with density of states (34 atoms, 4×4×4 k-mesh, 448-point k-mesh for the density of states): 1.9 min on 16 vCPUs (AMD EPYC)."]}}